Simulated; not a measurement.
{"film": "amorphous In–Ga–Zn oxide (In:Ga:Zn = 2:1:3)", "defect": "one H in an oxygen vacancy", "method": "Plane-wave PAW DFT in VASP 6.6.1, with the potentials In_d, Ga_d_GW, Zn, O and H, at 450 eV, in a periodic amorphous cell of about 72 metal atoms, made self-consistent at the one k-point (¼, ¼, ¼). Each run begins with a rough one in PBEsol, which in a charged cell gives a BRMIX warning, as it starts from neutral atoms. Every run is a single point at a structure that r²SCAN relaxed in our DFT code, in a cell that a learned potential had quenched. A defect's structure is a minimum from a search about one site. It needn't be the lowest there, nor its charge the stable one. The cell has one defect for about 100 O, and a uniform background cancels any charge. Its O are matched to the perfect film's by the least movement, which also names any vacant site, and a distance from the defect is from the nearest of that site and its H. r²SCAN and LAK are meta-GGAs, and HSE06 is a screened hybrid. A quadrupole coupling, as NMR sees it, is C_Q = eQV_zz/h, where V_zz is the largest principal value in size of the electric field gradient at the nucleus, with the atoms at rest and no spin. η is that tensor's asymmetry, from 0 to 1, and near 1 the sign of C_Q means little. Q is 2.85783 for ²H, −25.58 for ¹⁷O, 772 for ¹¹⁵In, 107 for ⁷¹Ga and 122 for ⁶⁷Zn, in mb (Pyykkö, Mol. Phys. 116, 1328, 2018), the last good to 8%. The cores are frozen, so their polarisation is left out. The atoms described are any H, any hydroxyl's O, the nearest metal to any H on metal and, where electrons are trapped, the nearby metal or pair of metals whose spheres gain most s electrons in r²SCAN. Beside an H, those must also match the metals that hold the electrons in our DFT code. If that leaves no O or no metal, the most changed one is added, which is that within 4 Å whose 1s level the defect moves most, up or down. In, Ga and Zn count as bonded to O within 2.65, 2.35 and 2.5 Å, and to H within 2.45, 2.2 and 2.25, and H to O within 1.3.", "film's_making": "The film is modelled by 7 cubic, periodic and stoichiometric cells of 162 atoms, with no surface and no hydrogen of their own. A learned potential cooled each from a melt, at 10 K/ps from 1,900 to 700 K, at no pressure. 3 more of this film's cells were dropped for beginning to crystallise. r²SCAN relaxed the cells to zero pressure, though a cube keeps a shear stress of about 1 GPa, and aged them: it put a vacancy (neutral, and +2) or a proton at each O, or a hydride beside each metal atom, relaxed, undid that and relaxed again, and kept any form that was over 0.04 eV lower with no O–O or metal–metal bond. A wider search can still find lower ones. A sputtered or ALD film isn't made so, and its structure may differ.", "known_errors": "Against PySCF's r²SCAN with all electrons in 11 small molecules, the gradients at In, Ga and Zn were on average 10 to 12% too small with the usual potentials, and 2 to 4% with semicore ones, which free the next s and p shells. With either they were about 4% too small at O, and 3% too large at H. In four cells of amorphous InGaZnO₄, semicore potentials raised In's by 10%, Ga's by 9% and Zn's by 4%. No value here is corrected for that. In five defects' cells with the usual potentials, a cutoff of 600 eV or four k-points moved an element's in r²SCAN by under 1% on average. No larger cell was tried, and no second code has repeated a film.", "lab_check": "Against seven measured couplings of Zn, Ga and O in crystalline oxides and hydroxides, r²SCAN's median miss was 20%, which misses our bar of 15%, LAK's 20% and HSE06's 18%. r²SCAN's were 20 to 26% too small at three Ga, 43% at the one Zn, and up to 17% too large at three O. With semicore potentials, which we tried afterwards, its median miss was 18%. We found none at In or H, or in a film.", "series": "Quadrupole couplings: single H atoms in oxygen vacancies in amorphous In–Ga–Zn oxide (In:Ga:Zn = 2:1:3)", "cell": {"name": "cell 7, site 72", "atoms_with_no_defect": "In24 Ga12 Zn36 O90", "side_Å": 12.76, "film's_density_g/cm³": 6.06}, "charge": "−1", "hydrogen_is": "H on metal", "metals_about_the_vacant_site_in_the_perfect_film": "InGaZn", "atoms_within_4_Å_of_the_defect_or_described_below,_by_their_numbers_in_this_cell,_xyz_in_Å": "the vacant site: 0.80 1.08 0.38; H 161: 0.00 0.00 0.00; Zn 45: 2.18 0.25 0.78; In 2: -1.70 -0.20 0.27; Ga 31: 1.24 1.81 -1.14; In 5: 0.46 1.51 2.64; O 135: 1.84 -1.61 0.25; O 89: 0.76 0.36 -2.37; O 147: -1.10 0.04 2.42; Zn 58: 1.80 -1.18 -1.61; O 141: -1.92 -1.11 -1.69; O 106: -0.24 3.45 1.60; O 81: -2.07 2.00 -0.10; O 143: 2.02 0.00 2.84; O 112: -1.66 -2.35 0.87; O 153: 0.08 3.11 -1.86; O 90: 2.32 2.79 2.51; Zn 47: -0.99 -2.75 -1.12; Zn 41: -1.00 0.00 -3.06; Zn 38: -0.99 3.69 -0.35; Ga 25: 1.50 4.16 1.49; O 78: 4.14 0.56 0.61; O 152: 2.73 2.14 -2.32; O 101: 0.58 -2.63 -2.23; O 130: 1.90 4.57 -0.20; In 20: -1.27 -2.12 2.87; Zn 52: 4.18 1.16 -1.35; O 131: -3.75 -0.08 0.92; Zn 67: -2.81 1.98 -1.93", "about_this_form": ["A wider search in r²SCAN has since found a lower form at this site and charge.", "In r²SCAN this form's highest filled level lies over the conduction edge or within 0.3 eV of it, so in a larger cell the band may take its electrons.", "Its H is bonded as at charge +1, and metals nearby trap the two further electrons. Except in Ga-rich films with no In, such forms nearly always lie over their site's form at +1 in HSE06, even with the Fermi level at the conduction edge."], "nuclei": [{"nucleus": "²H of atom 161", "is": "an H on metal", "neighbours_(and_how_many_O_each_metal_has)": "In at 1.74 Å (5 O); nearest O at 2.46 and 2.51 Å", "C_Q_MHz": {"r²SCAN": 0.062, "LAK": 0.064, "HSE06": 0.062}, "η": {"r²SCAN": 0.07, "LAK": 0.07, "HSE06": 0.06}}, {"nucleus": "¹⁷O of atom 141", "is": "the most changed O within 4 Å", "neighbours_(and_how_many_O_each_metal_has)": "Zn at 1.90 Å (4 O), Zn at 1.97 Å (4 O), Zn at 1.99 Å (4 O), In at 2.17 Å (5 O)", "from_the_defect_Å": 2.78, "in_the_perfect_film": "Zn at 1.97 Å (4 O), Zn at 2.01 Å (4 O), Zn at 2.01 Å (4 O), In at 2.10 Å (5 O)", "moved_from_there_Å": 0.2, "in_the_perfect_film_in_r²SCAN": {"C_Q_MHz": -2.92, "η": 0.86}, "C_Q_MHz": {"r²SCAN": 1.79, "LAK": 1.69, "HSE06": -1.87}, "η": {"r²SCAN": 0.96, "LAK": 0.93, "HSE06": 0.97}}, {"nucleus": "¹¹⁵In of atom 2", "is": "the nearest metal to an H on metal", "neighbours": "O at 2.15, 2.17, 2.23, 2.24 and 2.26 Å; H at 1.74 Å; nearest metal Zn at 3.00 Å", "from_the_defect_Å": 1.74, "in_the_perfect_film": "O at 2.10, 2.11, 2.16, 2.17 and 2.19 Å; nearest metal Zn at 3.05 Å", "moved_from_there_Å": 0.07, "in_the_perfect_film_in_r²SCAN": {"C_Q_MHz": 259, "η": 0.51}, "C_Q_MHz": {"r²SCAN": -335, "LAK": -335, "HSE06": -353}, "η": {"r²SCAN": 0.31, "LAK": 0.31, "HSE06": 0.31}}, {"nucleus": "⁷¹Ga of atom 31", "is": "a metal with a share of the trapped electrons", "neighbours": "O at 1.88, 1.93 and 1.96 Å; nearest metal Zn at 2.65 Å", "from_the_defect_Å": 1.74, "in_the_perfect_film": "O at 1.82, 1.84, 1.84 and 1.90 Å; nearest metal Ga at 2.85 Å", "moved_from_there_Å": 0.31, "s_electrons_gained_in_r²SCAN": 0.1, "in_the_perfect_film_in_r²SCAN": {"C_Q_MHz": 19.5, "η": 0.38}, "C_Q_MHz": {"r²SCAN": -20.8, "LAK": -22.6, "HSE06": -21.9}, "η": {"r²SCAN": 0.59, "LAK": 0.55, "HSE06": 0.59}}], "other_atoms_within_4_Å": {"columns": "the atom (and its neighbours), its distance from the defect in Å, C_Q in MHz in the perfect film in r²SCAN, the same here in r²SCAN, LAK and HSE06, and η here in r²SCAN", "rows": ["Zn 45 (3 O, was 4 O) 1.66 -12.6 11.0 11.8 11.6 0.97", "In 5 (5 O, was 6 O) 2.33 -192 204 198 214 0.75", "O 135 (GaZn2) 2.46 -3.15 -4.50 -4.24 -4.68 0.98", "O 89 (Ga2Zn2) 2.51 -1.09 1.36 1.30 1.39 0.80", "O 147 (In4) 2.66 2.20 -2.52 -2.38 -2.65 0.70", "Zn 58 (4 O) 2.69 24.1 23.9 24.2 24.3 0.60", "O 106 (InGaZn2) 2.86 -1.40 1.59 1.52 1.67 0.90", "O 81 (In2Zn2) 2.88 2.94 -2.49 -2.37 -2.60 0.93", "O 143 (In2Zn2) 2.96 2.38 -3.30 -3.02 -3.58 0.71", "O 112 (In2Zn2) 3.00 -3.07 -3.10 -2.87 -3.30 0.83", "O 153 (InGaZn) 3.10 5.42 5.64 5.32 5.83 0.94", "O 90 (In2GaZn) 3.13 1.20 -1.58 -1.54 -1.65 0.62", "Zn 47 (4 O) 3.13 29.0 28.4 29.0 28.8 0.43", "Zn 41 (4 O) 3.22 15.0 -10.0 -10.0 -10.3 0.49", "Zn 38 (4 O) 3.24 25.0 23.0 23.5 23.5 0.47", "Ga 25 (4 O) 3.34 17.2 18.3 18.3 19.2 0.86", "O 78 (InZn3) 3.38 -1.68 -1.64 -1.58 -1.70 0.56", "O 152 (Ga2Zn2) 3.48 -2.73 -2.85 -2.81 -2.86 0.73", "O 101 (InZn3) 3.50 -2.48 -2.40 -2.33 -2.47 0.25", "O 130 (GaZn2) 3.70 4.68 5.06 4.82 5.20 0.61", "In 20 (6 O) 3.79 208 214 212 226 0.97", "Zn 52 (5 O) 3.80 7.7 -6.2 -6.3 -6.4 0.96", "O 131 (In2GaZn) 3.87 -3.83 -3.88 -3.73 -4.04 0.94", "Zn 67 (4 O) 3.94 -11.9 11.9 12.2 12.5 0.94"]}, "run_times": ["r²SCAN ground state, with core levels and field gradients, in VASP, 2 runs (162 atoms): 465 to 467 s each on 16 vCPUs (Intel Xeon).", "LAK ground state, with core levels and field gradients, in VASP (162 atoms): 498 s on 16 vCPUs (AMD EPYC).", "HSE06 ground state, with core levels and field gradients, in VASP (162 atoms): 2,154 s on 16 vCPUs (AMD EPYC)."]}